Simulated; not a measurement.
{"formula": "YHfRh", "space_group": "C2/m", "property": "plasma frequency and Fermi velocity", "method": {"name": "r²SCAN", "program": "The DFT code and BoltzTraP2 26.3.1", "known_error": "In our tests on 28 metals, its plasma frequencies missed the measured ones by 13% in the median and were mostly too high, most of all in the magnets Fe and FeSn, at 1.7 and 2.6 times the measured."}, "notes": ["BoltzTraP2 interpolated the bands from 1130 irreducible k-points. The sums over the Fermi surface are at 300 K, without spin–orbit coupling. The plasma frequency is Drude's, unscreened. All electrons are taken to have one mean free path λ, which isn't calculated. Correlations that make electrons heavier are left out.", "These are the figures of the magnetic order that is given, and can change much with that order."], "caution": "The crystal's structure or ground state is in some doubt; see the notes after the results.", "values": {"plasma_frequency_eV": 2.6, "rms_fermi_velocity_1e5_m_per_s": 3.11, "resistivity_times_mean_free_path_1e-16_ohm_m2": 24.3, "lowest_plasma_frequency_eV": 2.03, "highest_plasma_frequency_eV": 3.34, "resistivity_times_mean_free_path_along_best_axis_1e-16_ohm_m2": 15.8, "resistivity_times_mean_free_path_along_worst_axis_1e-16_ohm_m2": 36.0, "spin_polarisation_of_current_percent": 5}, "structure": {"cell": {"a": 11.536, "b": 3.761, "c": 7.565, "beta": 125.21}, "sites": [["Y", "4i", 0.0835, 0, 0.3565], ["Hf", "4i", 0.3293, 0, 0.9267], ["Rh", "4i", 0.3549, 0, 0.3008]], "relaxed_in": "r²SCAN", "starting_structure": "a calculated one from the Open Quantum Materials Database"}, "ground_state": {"method": "r²SCAN", "program": "dft", "energy_above_hull_meV_per_atom": 49, "magnetic_order": "ferromagnetic", "kind_of_order_is_decided_in_this_method": false}, "notes_on_the_results": {"notes": ["The plasma frequency is 3.34 eV along b, 2.25 at 13° from a and 2.03 at 13° from the normal to the ab plane, with a root mean square of 2.60.", "The resistivity times λ is 15.8 × 10⁻¹⁶ Ω m² along b, 31.0 at 15° from the normal to the bc plane and 36.0 at 15° from c, with a harmonic mean of 24.3.", "The mean plasma frequency is 1.88 eV for the majority spin and 1.79 eV for the minority spin, which add in squares. In these sums the two spins have 0.32 and 0.28 states per eV and atom, with root-mean-square velocities of 3.09 and 3.14 × 10⁵ m/s. With one relaxation time, the current's spin polarisation is 5%, in favour of the majority spin.", "The remaining notes are on the crystal's structure and ground state.", "The crystal lies 49 meV per atom above another structure of this formula, one built by analogy with a form of TbRhSb, in space group Pnma.", "The magnetic order is undecided, since the lowest states are too close to rank with confidence. DFT often gives a metal weak moments that the real one lacks, so this one's may not be real."]}, "run_times": {"this_property": ["r²SCAN single point with band energies, 6 runs (6 atoms, 756 k-points, spin-polarised): from 29 s to 41 s (both of those: bands at 565 k-points) on 16 vCPUs (AMD EPYC), summing to 3.7 min.", "BoltzTraP2, band interpolation and Boltzmann transport, 3 runs (6 atoms, 9 bands): from 6 s (148 irreducible k-points) to 10 s (1,130 irreducible k-points) on 4 vCPUs (AMD EPYC), summing to 22 s.", "Together these used 61 vCPU-minutes."]}}